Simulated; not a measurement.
{"property": "charge levels of a point defect", "host": "monoclinic HfO₂", "formula": "HfO2", "space_group": "P2_1/c", "defect": "an interstitial F", "symbol": "F_i", "method": "The defects' values and the gaps are calculated by DFT, and not measured. The main ones are the hybrid HSE06's, with PBE0's and r²SCAN's beside them where those were obtained. The program is the DFT code, a plane-wave PAW code, at 420 eV, with one mean-value k-point in each supercell. In every functional the cell is held at r²SCAN's lattice, and the host's sites and the distances between them are r²SCAN's. At each charge r²SCAN relaxed many starts in the small cell (sites, bonds made or broken, spins and random moves), and the best of those in the main cell. HSE06 then relaxed the best few at the charges that might be stable, with further starts where a carrier might settle on one atom. PBE0, whose gap is wider, relaxed HSE06's lowest states again. Charged cells have Kumagai and Oba's correction (Phys. Rev. B 89, 195205), by our own code, with the static permittivity. Band edges are the perfect crystal's in the same functional, a hybrid's from a coarse mesh plus r²SCAN's change to a fine one, and they aren't shifted to the measured gap. As a check of the size, r²SCAN's lowest structures were relaxed again in the large cell. There is no spin–orbit coupling, dispersion term or vibrational energy. Each run's spin is collinear and fixed. Open shells with no net spin were tried only on dangling bonds in a covalent crystal, or where some moments had turned over by themselves. Holes on separate anions were mostly tried only with parallel spins, so their net spin is undecided.", "known_error": "Against 60 measured levels of pairs, most of them in Si and none a deep one in an oxide, this method's HSE06 missed by 0.09 eV on average and by at most 0.42, so close levels or spins may be in the wrong order, and 14 of the 60 came out metastable or at or beyond a band's edge. Against 18 measured binding energies HSE06 missed by 0.21 eV on average and by at most 0.74, nearly always binding too strongly. Other functionals' values weren't checked against measurements. Levels in wide-gap oxides and nitrides are probably less sure, since they move with the share of exact exchange. The large cell moved about 95% of r²SCAN's levels and bindings by 0.09 eV or less, though it tends to move a layered host's further. Searching 61 defects again, with three times the random moves, found a lower state in HSE06 for 5 of them, by 0.2 to 0.5 eV, and at 7 of 183 stable charges.", "definitions": "Each charge has the lowest sites, shape and spin that were found for it, so a level may join states on unlike sites. Levels are thermodynamic. Stable charges, structures and unlabelled values are HSE06's. A level at or just beyond an edge is of a localised state, and may lie inside the real gap, above all where HSE06's is too narrow. Another functional's values are for the same charges, from its own valence band, and may lie outside its own gap. They're left out where no such state was obtained in it, or its lowest isn't counted. A state isn't counted if a carrier has over 30% of its weight spread on the far half of the atoms, so shallow, hydrogen-like levels are missing, and such a donor or acceptor shows as charged across the gap. Nor is one in which the host breaks down at an extreme charge, by joining its anions with more holes than the parts bring or by further atoms leaving their sites, though most that have a milder charge's shape do count, as do most pairs with v_O at +2. Such states weren't searched in full. A state's energy is its cell's less the perfect cell's, with its electrons exchanged at the valence band's top and no reservoir for its atoms. Its nearest atoms are in Å from its middle. An atom's moment is the spin in its share of the cell, which can be a neighbour's dangling bond's. A small v is a vacancy.", "notes_with_values_in_HSE06_unless_they_name_another_method": ["Some of these results are doubtful; see the notes after them."], "band_gap_eV": {"HSE06": 5.69, "PBE0": 6.45, "r2SCAN": 4.59}, "stable_charges_in_HSE06": [1, 0, -1], "charge_transition_levels": [{"transition": "(+1/0)", "above_valence_band_eV": {"HSE06": 0.52, "PBE0": 0.9, "r2SCAN": -0.06, "r2SCAN_in_the_large_cell": -0.06}, "below_conduction_band_in_HSE06_eV": 5.17}, {"transition": "(0/-1)", "above_valence_band_eV": {"HSE06": 1.28, "PBE0": 1.66, "r2SCAN": 0.61, "r2SCAN_in_the_large_cell": 0.62}, "below_conduction_band_in_HSE06_eV": 4.41}], "states": [{"method": "HSE06", "charge": 1, "stable_for_fermi_levels_eV": [0.0, 0.52], "net_spin_μB": 2, "structure": "One F lies between the sites, with 6 O at 2.11 to 2.66 Å and 3 Hf at 2.25 to 2.54 Å. Its largest moments, in μB, are 0.78 on O, 0.70 on O, 0.22 on O and 0.18 on F.", "energy_eV": {"HSE06": -805.419}, "of_which_Kumagai_Oba_correction_eV": 0.146, "nearest_atoms": ["F 0.00 0.00 0.00", "O -0.18 1.55 1.42", "O 0.64 0.78 -1.90", "Hf -0.83 1.96 -0.74", "Hf -1.24 -0.34 1.86", "O -2.37 0.79 0.24", "O 0.97 -2.27 -0.52", "Hf 2.11 -0.72 -1.21", "O 0.50 -1.37 2.15", "O -1.92 -1.78 0.45", "O 2.73 0.78 0.21", "O 0.85 1.17 -4.10"], "next_state_found": {"method": "HSE06", "higher_by_eV": {"HSE06": 0.17}, "net_spin_μB": 2, "structure": "One F lies between the sites, with 5 O at 2.11 to 2.58 Å and 2 Hf at 2.14 to 2.55 Å. Its largest moments, in μB, are 0.79 on O, 0.74 on O and 0.23 on F."}}, {"method": "HSE06", "charge": 0, "stable_for_fermi_levels_eV": [0.52, 1.28], "net_spin_μB": 1, "structure": "One O lies between the sites, with 5 O at 2.07 to 2.66 Å, 3 Hf at 2.18 to 2.38 Å and 1 F at 2.29 Å. One F lies 0.83 Å from a 3-fold site of O, with 3 Hf at 2.19 to 2.27 Å and 6 O at 2.29 to 2.57 Å. Those two atoms are 2.29 Å apart. Its largest moments, in μB, are 0.63 on O and 0.35 on O.", "energy_eV": {"HSE06": -804.899}, "of_which_Kumagai_Oba_correction_eV": 0, "nearest_atoms": ["O -0.34 0.50 0.97", "F 0.34 -0.50 -0.97", "O -0.54 -1.03 2.35", "Hf -1.53 0.77 2.77", "Hf -1.16 -1.44 0.31", "Hf 1.66 1.14 -0.14", "Hf -0.76 0.74 -2.51", "O 0.49 -0.67 -3.31", "O 0.61 2.78 0.46", "O 2.85 -0.38 -1.42", "O -2.18 -0.35 -1.39", "O 0.54 -2.54 0.58", "O 0.92 1.77 -2.01", "O -2.80 -0.33 1.20", "O 0.13 1.89 3.17", "O -2.29 2.25 1.41", "O 2.38 -0.35 1.20", "Hf 2.13 -1.83 -2.84"], "next_state_found": {"method": "HSE06", "higher_by_eV": {"HSE06": 0.07}, "net_spin_μB": 1, "structure": "One F lies between the sites, with 5 O at 2.07 to 2.54 Å and 3 Hf at 2.24 to 2.46 Å. Its largest moments, in μB, are 0.74 on O and 0.10 on F."}}, {"method": "HSE06", "charge": -1, "stable_for_fermi_levels_eV": [1.28, 5.69], "net_spin_μB": 0, "structure": "One F lies between the sites, with 3 Hf at 2.14 to 2.47 Å and 6 O at 2.25 to 2.58 Å.", "energy_eV": {"HSE06": -803.624}, "of_which_Kumagai_Oba_correction_eV": 0.022, "nearest_atoms": ["F 0.00 0.00 0.00", "Hf -0.99 -0.04 1.90", "O 0.83 -1.11 -1.78", "Hf -0.53 -2.13 -0.62", "O 0.01 -1.81 1.46", "O -1.78 1.50 0.56", "O 1.22 2.05 -0.46", "Hf 2.17 0.35 -1.12", "O -2.23 -1.10 0.32", "O 0.71 1.07 2.24", "O -1.24 1.50 -2.07"], "next_state_found": {"method": "HSE06", "higher_by_eV": {"HSE06": 0.43}, "net_spin_μB": 0, "structure": "One O lies between the sites, with 3 Hf at 2.06 to 2.33 Å, 1 F at 2.30 Å and 4 O at 2.43 to 2.67 Å. One F lies between the sites, with 4 Hf at 2.15 to 2.66 Å and 6 O at 2.29 to 2.70 Å. A 3-fold site of O is empty, 1.28 Å from the O and 1.11 Å from the F. Those two atoms are 2.30 Å apart."}}, {"method": "HSE06", "charge": -3, "stable_for_fermi_levels_eV": null, "net_spin_μB": 0, "structure": "One F lies between the sites, with 3 Hf at 2.12 to 2.26 Å and 7 O at 2.25 to 2.66 Å.", "energy_eV": {"HSE06": -791.402}, "of_which_Kumagai_Oba_correction_eV": 0.606}], "search": {"charges_tried": [-3, -2, -1, 0, 1, 2], "r2SCAN_relaxations_in_the_small_cell": 410, "r2SCAN_relaxations_in_the_main_cell": 36, "HSE06_relaxations": 21}, "host_crystal": {"lattice": "relaxed in r²SCAN", "primitive_cell_Å": ["5.1140 0.0000 -0.0063", "0.0000 5.1815 0.0000", "-0.8642 0.0000 5.2243"], "atoms_Å": ["Hf 0.8923 0.2168 1.5230", "Hf 3.3574 4.9648 3.6950", "Hf 3.7896 2.8075 1.0828", "Hf 0.4602 2.3740 4.1351", "O -0.1845 3.8465 2.7241", "O 4.4343 1.3350 2.4938", "O 4.0022 1.2557 5.1060", "O 0.2476 3.9258 0.1120", "O 1.6318 0.8613 3.4243", "O 2.6180 4.3202 1.7937", "O 2.1859 3.4521 4.4058", "O 2.0639 1.7294 0.8121"], "static_permittivity_in_r2SCAN_xx_yy_zz": [19.8, 18.3, 15.0], "supercells": {"small": {"atoms": 96, "nearest_image_Å": 10.6}, "main": {"atoms": 144, "nearest_image_Å": 12.4, "matrix": [[-1, 2, -1], [1, 2, 1], [2, -1, -1]], "k_point": [0.23, -0.23, -0.208]}, "large": {"atoms": 288, "nearest_image_Å": 15.9}}}, "notes_on_the_results": {"notes_with_values_in_HSE06_unless_they_name_another_method": ["F_i(+1) is metastable: in r²SCAN the same atoms are 1.47 eV lower as another defect, which isn't counted and wasn't itself searched. There: One F lies on a 3-fold site of O, with 3 Hf at 2.15 to 2.26 Å and 5 O at 2.34 to 2.71 Å. One O lies 0.82 Å from a 3-fold site of O, with 1 O at 1.47 Å and 3 Hf at 2.15 to 2.41 Å. Those two atoms are 2.34 Å apart.", "F_i(+1) is metastable: in HSE06 the same atoms are 0.35 eV lower as another defect, which isn't counted and wasn't itself searched. There: One O lies between the sites, with 3 O at 2.05 to 2.28 Å, 3 Hf at 2.27 to 2.74 Å and 1 F at 2.35 Å. One F lies on a 3-fold site of O, with 3 Hf at 2.17 to 2.25 Å and 5 O at 2.35 to 2.66 Å. Those two atoms are 2.35 Å apart. Its largest moments, in μB, are 1.19 on O, 0.42 on O, 0.28 on O and 0.12 on O.", "F_i(0) has more of the host's atoms off their sites than at -1, so its further carriers may be held by the rearranged host as much as by the defect.", "In r²SCAN, at some Fermi levels, the atoms of F_i are lower as another defect of charge +2, which isn't counted. There: One O lies between the sites, with 1 O at 1.40 Å and 3 Hf at 2.16 to 2.76 Å. One F lies on a 3-fold site of O, with 3 Hf at 2.16 to 2.29 Å and 6 O at 2.48 to 2.76 Å. Those two atoms are 4.08 Å apart. Its largest moments, in μB, are 0.46 on O, 0.24 on O, 0.13 on O and 0.12 on O.", "In HSE06 the host traps a hole by itself, 0.10 eV from the band's edge, so a further one that a defect holds no more than 0.05 eV deeper isn't counted."]}, "run_times": ["search of many r²SCAN relaxations, four at a time, in the small cell, 6 runs (97 atoms): 1,728 to 5,561 s each on 16 vCPUs (AMD EPYC).", "r²SCAN relaxation, in the main cell, 37 runs: 79 to 1,203 s each on 8 vCPUs (AMD EPYC).", "HSE06 band edges, in the primitive cell (12 atoms): 17 s on 32 vCPUs (AMD EPYC).", "r²SCAN band edges, in the primitive cell, 2 runs (12 atoms): 8 to 42 s each on 32 vCPUs (AMD EPYC).", "HSE06 relaxation, in the main cell, 22 runs: 7 to 40 s each on one H100.", "r²SCAN relaxation, in the large cell: 94 s on 32 vCPUs (AMD EPYC).", "r²SCAN relaxation, in the large cell, 4 runs: 7 to 14 s each on one H100.", "PBE0 relaxation, in the main cell, 6 runs: 6 to 13 s each on one H100.", "PBE0 band edges, in the primitive cell (12 atoms): 15 s on 32 vCPUs (AMD EPYC)."]}